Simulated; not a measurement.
{"formula": "Tl2Ni(SO4)2·6H2O", "space_group": "P2_1/c", "property": "infrared spectrum", "method": {"name": "r²SCAN+U (U = 2.4 eV on Ni), from the harmonic vibrations at Γ and the Born charges, with those charges from Berry phases, and with the electronic permittivity in HSE06", "program": "dft", "known_error": "In our tests of r²SCAN on 200 measured infrared and Raman lines of 41 crystals, half of the frequencies were within 1.6% and nine in ten within 7%, soft ones worst, but no intensity was compared with a measurement; none of those tests was on a magnet."}, "notes": ["In our tests HSE06's electronic permittivity was 5% below the measured one in MnO, and 7 to 25% below PBEsol+U's in four oxides.", "By symmetry, the optical modes are 45Ag + 45Bg, seen in Raman spectra alone; and 47Au + 46Bu, seen in infrared spectra alone.", "Only a few kinds of bond are examined in naming a mode's motion, so it may also stretch others.", "The lines are at their harmonic, transverse frequencies. Stability away from Γ wasn't calculated. Intensities are areas, averaged over directions and for a mole of the formula as it's written. A relative one has the largest as 100, and is null where symmetry forbids the line. Brackets give the direction of the field that is absorbed. Only the main shares of the kinetic energy are given.", "Harmonic stretches of bonds to H lie several per cent above the real ones.", "The values leave out spin–orbit coupling.", "The remaining notes are on the crystal's structure and ground state.", "In our tests on oxides of divalent Mn or Ni, the gap in r²SCAN with a U was mostly too narrow, by up to 1.8 eV.", "With spin–orbit coupling a gap in r²SCAN+U is usually too narrow, so it needn't be nearer the real one than the gap without.", "r²SCAN+U can choose the wrong magnetic order, or give one to a crystal that really has none."], "caution": "Some of these results are doubtful; see the notes after them.", "values": {"infrared_active_lines": 93, "strongest_line_cm-1": 3470, "its_intensity_km_per_mol": 4624, "total_intensity_km_per_mol": 29347, "highest_polar_longitudinal_frequency_cm-1": 3518, "lines": [{"frequency_cm-1": 27, "symmetry": "Au (∥ b)", "relative_intensity": 0, "raman_active": false, "kinetic_energy": "Tl 72%, O 17%"}, {"frequency_cm-1": 29, "symmetry": "Ag", "relative_intensity": null, "raman_active": true, "kinetic_energy": "Tl 87%"}, {"frequency_cm-1": 32, "symmetry": "Bg", "relative_intensity": null, "raman_active": true, "kinetic_energy": "Tl 95%"}, {"frequency_cm-1": 33, "symmetry": "Ag", "relative_intensity": null, "raman_active": true, "kinetic_energy": "Tl 94%"}, {"frequency_cm-1": 36, "symmetry": "Ag", "relative_intensity": null, "raman_active": true, "kinetic_energy": "Tl 93%"}, {"frequency_cm-1": 36, "symmetry": "Au (∥ b)", "relative_intensity": 0, "raman_active": false, "kinetic_energy": "Tl 78%"}, {"frequency_cm-1": 38, "symmetry": "Bu (⊥ b)", "relative_intensity": 0, "raman_active": false, "kinetic_energy": "Tl 84%"}, {"frequency_cm-1": 43, "symmetry": "Bg", "relative_intensity": null, "raman_active": true, "kinetic_energy": "Tl 95%"}, {"frequency_cm-1": 45, "symmetry": "Au (∥ b)", "relative_intensity": 0, "raman_active": false, "kinetic_energy": "O 58%, Ni 16%"}, {"frequency_cm-1": 47, "symmetry": "Bu (⊥ b)", "relative_intensity": 0, "raman_active": false, "kinetic_energy": "O 39%, Tl 37%"}, {"frequency_cm-1": 48, "symmetry": "Bg", "relative_intensity": null, "raman_active": true, "kinetic_energy": "Tl 95%"}, {"frequency_cm-1": 53, "symmetry": "Au (∥ b)", "relative_intensity": 0, "raman_active": false, "kinetic_energy": "O 47%, Tl 30%"}, {"frequency_cm-1": 55, "symmetry": "Bu (⊥ b)", "relative_intensity": 1, "raman_active": false, "kinetic_energy": "Tl 44%, O 36%"}, {"frequency_cm-1": 64, "symmetry": "Au (∥ b)", "relative_intensity": 1, "raman_active": false, "kinetic_energy": "Tl 42%, O 36%"}, {"frequency_cm-1": 70, "symmetry": "Bg", "relative_intensity": null, "raman_active": true, "kinetic_energy": "O 74%, S 22%", "motion": "shifts SO₄ groups"}, {"frequency_cm-1": 73, "symmetry": "Ag", "relative_intensity": null, "raman_active": true, "kinetic_energy": "O 74%, S 22%", "motion": "shifts SO₄ groups"}, {"frequency_cm-1": 77, "symmetry": "Au (∥ b)", "relative_intensity": 0, "raman_active": false, "kinetic_energy": "O 70%, Ni 18%"}, {"frequency_cm-1": 81, "symmetry": "Ag", "relative_intensity": null, "raman_active": true, "kinetic_energy": "O 66%, S 22%", "motion": "shifts SO₄ groups"}, {"frequency_cm-1": 81, "symmetry": "Bu (⊥ b)", "relative_intensity": 0, "raman_active": false, "kinetic_energy": "O 54%, Tl 21%"}, {"frequency_cm-1": 85, "symmetry": "Bu (⊥ b)", "relative_intensity": 0, "raman_active": false, "kinetic_energy": "O 69%, Ni 23%"}, {"frequency_cm-1": 86, "symmetry": "Ag", "relative_intensity": null, "raman_active": true, "kinetic_energy": "O 85%"}, {"frequency_cm-1": 90, "symmetry": "Bg", "relative_intensity": null, "raman_active": true, "kinetic_energy": "O 75%, S 19%", "motion": "shifts SO₄ groups"}, {"frequency_cm-1": 94, "symmetry": "Bg", "relative_intensity": null, "raman_active": true, "kinetic_energy": "O 88%", "motion": "turns SO₄ groups"}, {"frequency_cm-1": 100, "symmetry": "Au (∥ b)", "relative_intensity": 0, "raman_active": false, "kinetic_energy": "O 74%, Ni 15%"}, {"frequency_cm-1": 106, "symmetry": "Bg", "relative_intensity": null, "raman_active": true, "kinetic_energy": "O 83%"}, {"frequency_cm-1": 111, "symmetry": "Ag", "relative_intensity": null, "raman_active": true, "kinetic_energy": "O 71%, S 24%", "motion": "shifts SO₄ groups"}, {"frequency_cm-1": 114, "symmetry": "Bu (⊥ b)", "relative_intensity": 0, "raman_active": false, "kinetic_energy": "O 80%"}, {"frequency_cm-1": 115, "symmetry": "Au (∥ b)", "relative_intensity": 0, "raman_active": false, "kinetic_energy": "O 76%"}, {"frequency_cm-1": 123, "symmetry": "Bg", "relative_intensity": null, "raman_active": true, "kinetic_energy": "O 76%, S 20%", "motion": "shifts SO₄ groups"}, {"frequency_cm-1": 123, "symmetry": "Bu (⊥ b)", "relative_intensity": 1, "raman_active": false, "kinetic_energy": "O 65%, Ni 20%"}, {"frequency_cm-1": 125, "symmetry": "Ag", "relative_intensity": null, "raman_active": true, "kinetic_energy": "O 93%", "motion": "turns SO₄ groups"}, {"frequency_cm-1": 133, "symmetry": "Ag", "relative_intensity": null, "raman_active": true, "kinetic_energy": "O 96%", "motion": "turns SO₄ groups"}, {"frequency_cm-1": 135, "symmetry": "Bu (⊥ b)", "relative_intensity": 0, "raman_active": false, "kinetic_energy": "O 85%"}, {"frequency_cm-1": 138, "symmetry": "Bg", "relative_intensity": null, "raman_active": true, "kinetic_energy": "O 94%"}, {"frequency_cm-1": 147, "symmetry": "Au (∥ b)", "relative_intensity": 2, "raman_active": false, "kinetic_energy": "O 65%, Ni 21%"}, {"frequency_cm-1": 150, "symmetry": "Bu (⊥ b)", "relative_intensity": 1, "raman_active": false, "kinetic_energy": "O 66%, Ni 21%"}, {"frequency_cm-1": 153, "symmetry": "Au (∥ b)", "relative_intensity": 0, "raman_active": false, "kinetic_energy": "O 60%, Ni 30%"}, {"frequency_cm-1": 155, "symmetry": "Ag", "relative_intensity": null, "raman_active": true, "kinetic_energy": "O 89%", "motion": "shifts H₂O groups"}, {"frequency_cm-1": 156, "symmetry": "Bu (⊥ b)", "relative_intensity": 3, "raman_active": false, "kinetic_energy": "O 60%, Ni 31%"}, {"frequency_cm-1": 157, "symmetry": "Bg", "relative_intensity": null, "raman_active": true, "kinetic_energy": "O 90%", "motion": "shifts H₂O groups"}, {"frequency_cm-1": 161, "symmetry": "Au (∥ b)", "relative_intensity": 0, "raman_active": false, "kinetic_energy": "O 79%"}, {"frequency_cm-1": 178, "symmetry": "Bg", "relative_intensity": null, "raman_active": true, "kinetic_energy": "O 89%", "motion": "shifts H₂O groups"}, {"frequency_cm-1": 183, "symmetry": "Bg", "relative_intensity": null, "raman_active": true, "kinetic_energy": "O 93%", "motion": "shifts H₂O groups"}, {"frequency_cm-1": 185, "symmetry": "Ag", "relative_intensity": null, "raman_active": true, "kinetic_energy": "O 88%", "motion": "shifts H₂O groups"}, {"frequency_cm-1": 188, "symmetry": "Ag", "relative_intensity": null, "raman_active": true, "kinetic_energy": "O 95%", "motion": "shifts H₂O groups"}, {"frequency_cm-1": 190, "symmetry": "Bu (⊥ b)", "relative_intensity": 0, "raman_active": false, "kinetic_energy": "O 85%", "motion": "shifts H₂O groups"}, {"frequency_cm-1": 191, "symmetry": "Au (∥ b)", "relative_intensity": 0, "raman_active": false, "kinetic_energy": "O 85%", "motion": "shifts H₂O groups"}, {"frequency_cm-1": 196, "symmetry": "Au (∥ b)", "relative_intensity": 0, "raman_active": false, "kinetic_energy": "O 84%", "motion": "shifts H₂O groups"}, {"frequency_cm-1": 200, "symmetry": "Bu (⊥ b)", "relative_intensity": 0, "raman_active": false, "kinetic_energy": "O 81%", "motion": "shifts H₂O groups"}, {"frequency_cm-1": 213, "symmetry": "Bu (⊥ b)", "relative_intensity": 0, "raman_active": false, "kinetic_energy": "O 86%", "motion": "shifts H₂O groups"}, {"frequency_cm-1": 218, "symmetry": "Au (∥ b)", "relative_intensity": 0, "raman_active": false, "kinetic_energy": "O 78%", "motion": "shifts H₂O groups"}, {"frequency_cm-1": 241, "symmetry": "Bg", "relative_intensity": null, "raman_active": true, "kinetic_energy": "O 88%", "motion": "shifts H₂O groups"}, {"frequency_cm-1": 243, "symmetry": "Ag", "relative_intensity": null, "raman_active": true, "kinetic_energy": "O 88%", "motion": "shifts H₂O groups"}, {"frequency_cm-1": 247, "symmetry": "Au (∥ b)", "relative_intensity": 0, "raman_active": false, "kinetic_energy": "O 76%", "motion": "shifts H₂O groups"}, {"frequency_cm-1": 248, "symmetry": "Ag", "relative_intensity": null, "raman_active": true, "kinetic_energy": "O 89%", "motion": "shifts H₂O groups"}, {"frequency_cm-1": 252, "symmetry": "Bu (⊥ b)", "relative_intensity": 2, "raman_active": false, "kinetic_energy": "O 78%", "motion": "shifts H₂O groups"}, {"frequency_cm-1": 256, "symmetry": "Bu (⊥ b)", "relative_intensity": 0, "raman_active": false, "kinetic_energy": "O 77%", "motion": "shifts H₂O groups"}, {"frequency_cm-1": 259, "symmetry": "Au (∥ b)", "relative_intensity": 0, "raman_active": false, "kinetic_energy": "O 84%", "motion": "shifts H₂O groups"}, {"frequency_cm-1": 263, "symmetry": "Bg", "relative_intensity": null, "raman_active": true, "kinetic_energy": "O 90%", "motion": "shifts H₂O groups"}, {"frequency_cm-1": 264, "symmetry": "Bu (⊥ b)", "relative_intensity": 2, "raman_active": false, "kinetic_energy": "O 83%", "motion": "shifts H₂O groups"}, {"frequency_cm-1": 274, "symmetry": "Ag", "relative_intensity": null, "raman_active": true, "kinetic_energy": "O 89%", "motion": "shifts H₂O groups"}, {"frequency_cm-1": 275, "symmetry": "Au (∥ b)", "relative_intensity": 0, "raman_active": false, "kinetic_energy": "O 80%", "motion": "shifts H₂O groups"}, {"frequency_cm-1": 277, "symmetry": "Bg", "relative_intensity": null, "raman_active": true, "kinetic_energy": "O 87%", "motion": "shifts H₂O groups"}, {"frequency_cm-1": 317, "symmetry": "Bg", "relative_intensity": null, "raman_active": true, "kinetic_energy": "O 89%", "motion": "shifts H₂O groups"}, {"frequency_cm-1": 317, "symmetry": "Ag", "relative_intensity": null, "raman_active": true, "kinetic_energy": "O 90%", "motion": "shifts H₂O groups"}, {"frequency_cm-1": 337, "symmetry": "Ag", "relative_intensity": null, "raman_active": true, "kinetic_energy": "O 91%", "motion": "shifts H₂O groups"}, {"frequency_cm-1": 346, "symmetry": "Bg", "relative_intensity": null, "raman_active": true, "kinetic_energy": "O 92%", "motion": "shifts H₂O groups"}, {"frequency_cm-1": 362, "symmetry": "Au (∥ b)", "relative_intensity": 0, "raman_active": false, "kinetic_energy": "O 67%, Ni 27%", "motion": "shifts H₂O groups"}, {"frequency_cm-1": 367, "symmetry": "Bu (⊥ b)", "relative_intensity": 1, "raman_active": false, "kinetic_energy": "O 66%, Ni 26%", "motion": "shifts H₂O groups"}, {"frequency_cm-1": 382, "symmetry": "Bu (⊥ b)", "relative_intensity": 0, "raman_active": false, "kinetic_energy": "O 67%, Ni 27%", "motion": "shifts H₂O groups"}, {"frequency_cm-1": 384, "symmetry": "Au (∥ b)", "relative_intensity": 1, "raman_active": false, "kinetic_energy": "O 67%, Ni 26%", "motion": "shifts H₂O groups"}, {"frequency_cm-1": 402, "symmetry": "Bg", "relative_intensity": null, "raman_active": true, "kinetic_energy": "O 92%", "motion": "shifts H₂O groups"}, {"frequency_cm-1": 406, "symmetry": "Ag", "relative_intensity": null, "raman_active": true, "kinetic_energy": "O 92%", "motion": "shifts H₂O groups"}, {"frequency_cm-1": 419, "symmetry": "Bu (⊥ b)", "relative_intensity": 2, "raman_active": false, "kinetic_energy": "O 71%, Ni 23%", "motion": "stretches Ni–O"}, {"frequency_cm-1": 420, "symmetry": "Au (∥ b)", "relative_intensity": 0, "raman_active": false, "kinetic_energy": "O 69%, Ni 24%", "motion": "stretches Ni–O"}, {"frequency_cm-1": 425, "symmetry": "Au (∥ b)", "relative_intensity": 0, "raman_active": false, "kinetic_energy": "O 94%", "motion": "bends SO₄ groups"}, {"frequency_cm-1": 428, "symmetry": "Bu (⊥ b)", "relative_intensity": 0, "raman_active": false, "kinetic_energy": "O 90%", "motion": "bends SO₄ groups"}, {"frequency_cm-1": 431, "symmetry": "Bg", "relative_intensity": null, "raman_active": true, "kinetic_energy": "O 99%", "motion": "bends SO₄ groups"}, {"frequency_cm-1": 436, "symmetry": "Ag", "relative_intensity": null, "raman_active": true, "kinetic_energy": "O 98%", "motion": "bends SO₄ groups"}, {"frequency_cm-1": 453, "symmetry": "Ag", "relative_intensity": null, "raman_active": true, "kinetic_energy": "O 98%", "motion": "bends SO₄ groups"}, {"frequency_cm-1": 457, "symmetry": "Bu (⊥ b)", "relative_intensity": 0, "raman_active": false, "kinetic_energy": "O 96%", "motion": "bends SO₄ groups"}, {"frequency_cm-1": 461, "symmetry": "Au (∥ b)", "relative_intensity": 0, "raman_active": false, "kinetic_energy": "O 89%", "motion": "bends SO₄ groups"}, {"frequency_cm-1": 468, "symmetry": "Bg", "relative_intensity": null, "raman_active": true, "kinetic_energy": "O 97%", "motion": "bends SO₄ groups"}, {"frequency_cm-1": 547, "symmetry": "Bu (⊥ b)", "relative_intensity": 1, "raman_active": false, "kinetic_energy": "H 76%, O 17%", "motion": "turns H₂O groups"}, {"frequency_cm-1": 551, "symmetry": "Au (∥ b)", "relative_intensity": 2, "raman_active": false, "kinetic_energy": "H 76%, O 21%", "motion": "turns H₂O groups"}, {"frequency_cm-1": 581, "symmetry": "Ag", "relative_intensity": null, "raman_active": true, "kinetic_energy": "O 55%, H 27%, S 18%", "motion": "bends SO₄ groups"}, {"frequency_cm-1": 590, "symmetry": "Bg", "relative_intensity": null, "raman_active": true, "kinetic_energy": "O 64%, H 19%, S 17%", "motion": "bends SO₄ groups"}, {"frequency_cm-1": 592, "symmetry": "Au (∥ b)", "relative_intensity": 0, "raman_active": false, "kinetic_energy": "O 72%, S 20%", "motion": "bends SO₄ groups"}, {"frequency_cm-1": 593, "symmetry": "Bu (⊥ b)", "relative_intensity": 3, "raman_active": false, "kinetic_energy": "O 70%, S 19%", "motion": "bends SO₄ groups"}, {"frequency_cm-1": 596, "symmetry": "Ag", "relative_intensity": null, "raman_active": true, "kinetic_energy": "O 52%, H 33%", "motion": "bends SO₄ groups"}, {"frequency_cm-1": 596, "symmetry": "Bg", "relative_intensity": null, "raman_active": true, "kinetic_energy": "O 49%, H 37%", "motion": "bends SO₄ groups"}, {"frequency_cm-1": 598, "symmetry": "Au (∥ b)", "relative_intensity": 0, "raman_active": false, "kinetic_energy": "O 44%, H 44%"}, {"frequency_cm-1": 604, "symmetry": "Bu (⊥ b)", "relative_intensity": 0, "raman_active": false, "kinetic_energy": "O 54%, H 30%, S 15%", "motion": "bends SO₄ groups"}, {"frequency_cm-1": 604, "symmetry": "Bg", "relative_intensity": null, "raman_active": true, "kinetic_energy": "O 55%, H 30%", "motion": "bends SO₄ groups"}, {"frequency_cm-1": 611, "symmetry": "Bu (⊥ b)", "relative_intensity": 8, "raman_active": false, "kinetic_energy": "H 69%, O 26%", "motion": "turns H₂O groups"}, {"frequency_cm-1": 612, "symmetry": "Au (∥ b)", "relative_intensity": 4, "raman_active": false, "kinetic_energy": "O 53%, H 34%", "motion": "bends SO₄ groups"}, {"frequency_cm-1": 613, "symmetry": "Ag", "relative_intensity": null, "raman_active": true, "kinetic_energy": "H 47%, O 43%"}, {"frequency_cm-1": 614, "symmetry": "Au (∥ b)", "relative_intensity": 0, "raman_active": false, "kinetic_energy": "O 55%, H 29%, S 16%", "motion": "bends SO₄ groups"}, {"frequency_cm-1": 615, "symmetry": "Ag", "relative_intensity": null, "raman_active": true, "kinetic_energy": "O 47%, H 43%"}, {"frequency_cm-1": 616, "symmetry": "Bg", "relative_intensity": null, "raman_active": true, "kinetic_energy": "H 86%", "motion": "turns H₂O groups"}, {"frequency_cm-1": 619, "symmetry": "Bg", "relative_intensity": null, "raman_active": true, "kinetic_energy": "O 48%, H 39%", "motion": "bends SO₄ groups"}, {"frequency_cm-1": 620, "symmetry": "Bu (⊥ b)", "relative_intensity": 4, "raman_active": false, "kinetic_energy": "O 73%, S 19%", "motion": "bends SO₄ groups"}, {"frequency_cm-1": 621, "symmetry": "Ag", "relative_intensity": null, "raman_active": true, "kinetic_energy": "H 52%, O 37%"}, {"frequency_cm-1": 646, "symmetry": "Ag", "relative_intensity": null, "raman_active": true, "kinetic_energy": "H 92%", "motion": "turns H₂O groups"}, {"frequency_cm-1": 654, "symmetry": "Bg", "relative_intensity": null, "raman_active": true, "kinetic_energy": "H 83%", "motion": "turns H₂O groups"}, {"frequency_cm-1": 656, "symmetry": "Au (∥ b)", "relative_intensity": 4, "raman_active": false, "kinetic_energy": "H 89%", "motion": "turns H₂O groups"}, {"frequency_cm-1": 660, "symmetry": "Bu (⊥ b)", "relative_intensity": 4, "raman_active": false, "kinetic_energy": "H 94%", "motion": "turns H₂O groups"}, {"frequency_cm-1": 762, "symmetry": "Ag", "relative_intensity": null, "raman_active": true, "kinetic_energy": "H 91%", "motion": "turns H₂O groups"}, {"frequency_cm-1": 767, "symmetry": "Bu (⊥ b)", "relative_intensity": 1, "raman_active": false, "kinetic_energy": "H 91%", "motion": "turns H₂O groups"}, {"frequency_cm-1": 770, "symmetry": "Au (∥ b)", "relative_intensity": 12, "raman_active": false, "kinetic_energy": "H 92%", "motion": "turns H₂O groups"}, {"frequency_cm-1": 771, "symmetry": "Bg", "relative_intensity": null, "raman_active": true, "kinetic_energy": "H 89%", "motion": "turns H₂O groups"}, {"frequency_cm-1": 807, "symmetry": "Au (∥ b)", "relative_intensity": 2, "raman_active": false, "kinetic_energy": "H 92%", "motion": "turns H₂O groups"}, {"frequency_cm-1": 811, "symmetry": "Bg", "relative_intensity": null, "raman_active": true, "kinetic_energy": "H 96%", "motion": "turns H₂O groups"}, {"frequency_cm-1": 812, "symmetry": "Bu (⊥ b)", "relative_intensity": 8, "raman_active": false, "kinetic_energy": "H 91%", "motion": "turns H₂O groups"}, {"frequency_cm-1": 817, "symmetry": "Au (∥ b)", "relative_intensity": 0, "raman_active": false, "kinetic_energy": "H 95%", "motion": "turns H₂O groups"}, {"frequency_cm-1": 818, "symmetry": "Ag", "relative_intensity": null, "raman_active": true, "kinetic_energy": "H 97%", "motion": "turns H₂O groups"}, {"frequency_cm-1": 826, "symmetry": "Ag", "relative_intensity": null, "raman_active": true, "kinetic_energy": "H 92%", "motion": "turns H₂O groups"}, {"frequency_cm-1": 828, "symmetry": "Bu (⊥ b)", "relative_intensity": 9, "raman_active": false, "kinetic_energy": "H 94%", "motion": "turns H₂O groups"}, {"frequency_cm-1": 828, "symmetry": "Bg", "relative_intensity": null, "raman_active": true, "kinetic_energy": "H 95%", "motion": "turns H₂O groups"}, {"frequency_cm-1": 875, "symmetry": "Bg", "relative_intensity": null, "raman_active": true, "kinetic_energy": "H 91%", "motion": "turns H₂O groups"}, {"frequency_cm-1": 883, "symmetry": "Bu (⊥ b)", "relative_intensity": 3, "raman_active": false, "kinetic_energy": "H 94%", "motion": "turns H₂O groups"}, {"frequency_cm-1": 886, "symmetry": "Ag", "relative_intensity": null, "raman_active": true, "kinetic_energy": "H 94%", "motion": "turns H₂O groups"}, {"frequency_cm-1": 892, "symmetry": "Ag", "relative_intensity": null, "raman_active": true, "kinetic_energy": "H 94%", "motion": "turns H₂O groups"}, {"frequency_cm-1": 895, "symmetry": "Au (∥ b)", "relative_intensity": 2, "raman_active": false, "kinetic_energy": "H 91%", "motion": "turns H₂O groups"}, {"frequency_cm-1": 897, "symmetry": "Bg", "relative_intensity": null, "raman_active": true, "kinetic_energy": "H 95%", "motion": "turns H₂O groups"}, {"frequency_cm-1": 897, "symmetry": "Au (∥ b)", "relative_intensity": 0, "raman_active": false, "kinetic_energy": "H 95%", "motion": "turns H₂O groups"}, {"frequency_cm-1": 901, "symmetry": "Bu (⊥ b)", "relative_intensity": 4, "raman_active": false, "kinetic_energy": "H 94%", "motion": "turns H₂O groups"}, {"frequency_cm-1": 902, "symmetry": "Ag", "relative_intensity": null, "raman_active": true, "kinetic_energy": "H 97%", "motion": "turns H₂O groups"}, {"frequency_cm-1": 916, "symmetry": "Au (∥ b)", "relative_intensity": 0, "raman_active": false, "kinetic_energy": "H 96%", "motion": "turns H₂O groups"}, {"frequency_cm-1": 918, "symmetry": "Bg", "relative_intensity": null, "raman_active": true, "kinetic_energy": "H 96%", "motion": "turns H₂O groups"}, {"frequency_cm-1": 922, "symmetry": "Bu (⊥ b)", "relative_intensity": 2, "raman_active": false, "kinetic_energy": "H 96%", "motion": "turns H₂O groups"}, {"frequency_cm-1": 972, "symmetry": "Bu (⊥ b)", "relative_intensity": 1, "raman_active": false, "kinetic_energy": "O 98%", "motion": "stretches S–O symmetrically"}, {"frequency_cm-1": 973, "symmetry": "Au (∥ b)", "relative_intensity": 0, "raman_active": false, "kinetic_energy": "O 99%", "motion": "stretches S–O symmetrically"}, {"frequency_cm-1": 974, "symmetry": "Ag", "relative_intensity": null, "raman_active": true, "kinetic_energy": "O 98%", "motion": "stretches S–O symmetrically"}, {"frequency_cm-1": 974, "symmetry": "Bg", "relative_intensity": null, "raman_active": true, "kinetic_energy": "O 98%", "motion": "stretches S–O symmetrically"}, {"frequency_cm-1": 1059, "symmetry": "Ag", "relative_intensity": null, "raman_active": true, "kinetic_energy": "O 54%, S 45%", "motion": "stretches S–O antisymmetrically"}, {"frequency_cm-1": 1062, "symmetry": "Bg", "relative_intensity": null, "raman_active": true, "kinetic_energy": "O 54%, S 45%", "motion": "stretches S–O antisymmetrically"}, {"frequency_cm-1": 1065, "symmetry": "Au (∥ b)", "relative_intensity": 4, "raman_active": false, "kinetic_energy": "O 53%, S 45%", "motion": "stretches S–O antisymmetrically"}, {"frequency_cm-1": 1066, "symmetry": "Bu (⊥ b)", "relative_intensity": 49, "raman_active": false, "kinetic_energy": "O 54%, S 44%", "motion": "stretches S–O antisymmetrically"}, {"frequency_cm-1": 1070, "symmetry": "Ag", "relative_intensity": null, "raman_active": true, "kinetic_energy": "O 54%, S 44%", "motion": "stretches S–O antisymmetrically"}, {"frequency_cm-1": 1087, "symmetry": "Bu (⊥ b)", "relative_intensity": 19, "raman_active": false, "kinetic_energy": "O 53%, S 45%", "motion": "stretches S–O antisymmetrically"}, {"frequency_cm-1": 1088, "symmetry": "Au (∥ b)", "relative_intensity": 33, "raman_active": false, "kinetic_energy": "O 54%, S 44%", "motion": "stretches S–O antisymmetrically"}, {"frequency_cm-1": 1090, "symmetry": "Bg", "relative_intensity": null, "raman_active": true, "kinetic_energy": "O 54%, S 44%", "motion": "stretches S–O antisymmetrically"}, {"frequency_cm-1": 1112, "symmetry": "Bu (⊥ b)", "relative_intensity": 15, "raman_active": false, "kinetic_energy": "O 55%, S 44%", "motion": "stretches S–O antisymmetrically"}, {"frequency_cm-1": 1113, "symmetry": "Ag", "relative_intensity": null, "raman_active": true, "kinetic_energy": "O 54%, S 45%", "motion": "stretches S–O antisymmetrically"}, {"frequency_cm-1": 1117, "symmetry": "Au (∥ b)", "relative_intensity": 4, "raman_active": false, "kinetic_energy": "O 54%, S 44%", "motion": "stretches S–O antisymmetrically"}, {"frequency_cm-1": 1135, "symmetry": "Bg", "relative_intensity": null, "raman_active": true, "kinetic_energy": "O 54%, S 45%", "motion": "stretches S–O antisymmetrically"}, {"frequency_cm-1": 1638, "symmetry": "Ag", "relative_intensity": null, "raman_active": true, "kinetic_energy": "H 94%", "motion": "bends H₂O groups"}, {"frequency_cm-1": 1639, "symmetry": "Au (∥ b)", "relative_intensity": 0, "raman_active": false, "kinetic_energy": "H 94%", "motion": "bends H₂O groups"}, {"frequency_cm-1": 1640, "symmetry": "Bu (⊥ b)", "relative_intensity": 4, "raman_active": false, "kinetic_energy": "H 94%", "motion": "bends H₂O groups"}, {"frequency_cm-1": 1641, "symmetry": "Bg", "relative_intensity": null, "raman_active": true, "kinetic_energy": "H 94%", "motion": "bends H₂O groups"}, {"frequency_cm-1": 1663, "symmetry": "Au (∥ b)", "relative_intensity": 3, "raman_active": false, "kinetic_energy": "H 94%", "motion": "bends H₂O groups"}, {"frequency_cm-1": 1664, "symmetry": "Bu (⊥ b)", "relative_intensity": 3, "raman_active": false, "kinetic_energy": "H 94%", "motion": "bends H₂O groups"}, {"frequency_cm-1": 1664, "symmetry": "Bg", "relative_intensity": null, "raman_active": true, "kinetic_energy": "H 94%", "motion": "bends H₂O groups"}, {"frequency_cm-1": 1666, "symmetry": "Ag", "relative_intensity": null, "raman_active": true, "kinetic_energy": "H 94%", "motion": "bends H₂O groups"}, {"frequency_cm-1": 1680, "symmetry": "Ag", "relative_intensity": null, "raman_active": true, "kinetic_energy": "H 94%", "motion": "bends H₂O groups"}, {"frequency_cm-1": 1682, "symmetry": "Bu (⊥ b)", "relative_intensity": 3, "raman_active": false, "kinetic_energy": "H 93%", "motion": "bends H₂O groups"}, {"frequency_cm-1": 1684, "symmetry": "Au (∥ b)", "relative_intensity": 1, "raman_active": false, "kinetic_energy": "H 93%", "motion": "bends H₂O groups"}, {"frequency_cm-1": 1686, "symmetry": "Bg", "relative_intensity": null, "raman_active": true, "kinetic_energy": "H 93%", "motion": "bends H₂O groups"}, {"frequency_cm-1": 3317, "symmetry": "Bu (⊥ b)", "relative_intensity": 82, "raman_active": false, "kinetic_energy": "H 94%", "motion": "stretches O–H"}, {"frequency_cm-1": 3319, "symmetry": "Au (∥ b)", "relative_intensity": 2, "raman_active": false, "kinetic_energy": "H 94%", "motion": "stretches O–H"}, {"frequency_cm-1": 3319, "symmetry": "Ag", "relative_intensity": null, "raman_active": true, "kinetic_energy": "H 94%", "motion": "stretches O–H"}, {"frequency_cm-1": 3324, "symmetry": "Bg", "relative_intensity": null, "raman_active": true, "kinetic_energy": "H 95%", "motion": "stretches O–H"}, {"frequency_cm-1": 3360, "symmetry": "Au (∥ b)", "relative_intensity": 40, "raman_active": false, "kinetic_energy": "H 94%", "motion": "stretches O–H"}, {"frequency_cm-1": 3361, "symmetry": "Bu (⊥ b)", "relative_intensity": 19, "raman_active": false, "kinetic_energy": "H 94%", "motion": "stretches O–H"}, {"frequency_cm-1": 3365, "symmetry": "Ag", "relative_intensity": null, "raman_active": true, "kinetic_energy": "H 94%", "motion": "stretches O–H"}, {"frequency_cm-1": 3369, "symmetry": "Bg", "relative_intensity": null, "raman_active": true, "kinetic_energy": "H 94%", "motion": "stretches O–H"}, {"frequency_cm-1": 3378, "symmetry": "Au (∥ b)", "relative_intensity": 2, "raman_active": false, "kinetic_energy": "H 95%", "motion": "stretches O–H"}, {"frequency_cm-1": 3379, "symmetry": "Ag", "relative_intensity": null, "raman_active": true, "kinetic_energy": "H 94%", "motion": "stretches O–H"}, {"frequency_cm-1": 3381, "symmetry": "Bu (⊥ b)", "relative_intensity": 39, "raman_active": false, "kinetic_energy": "H 95%", "motion": "stretches O–H"}, {"frequency_cm-1": 3384, "symmetry": "Bg", "relative_intensity": null, "raman_active": true, "kinetic_energy": "H 94%", "motion": "stretches O–H"}, {"frequency_cm-1": 3398, "symmetry": "Bu (⊥ b)", "relative_intensity": 1, "raman_active": false, "kinetic_energy": "H 94%", "motion": "stretches O–H"}, {"frequency_cm-1": 3401, "symmetry": "Ag", "relative_intensity": null, "raman_active": true, "kinetic_energy": "H 93%", "motion": "stretches O–H"}, {"frequency_cm-1": 3405, "symmetry": "Au (∥ b)", "relative_intensity": 74, "raman_active": false, "kinetic_energy": "H 93%", "motion": "stretches O–H"}, {"frequency_cm-1": 3443, "symmetry": "Bg", "relative_intensity": null, "raman_active": true, "kinetic_energy": "H 94%", "motion": "stretches O–H"}, {"frequency_cm-1": 3467, "symmetry": "Ag", "relative_intensity": null, "raman_active": true, "kinetic_energy": "H 93%", "motion": "stretches O–H"}, {"frequency_cm-1": 3468, "symmetry": "Bg", "relative_intensity": null, "raman_active": true, "kinetic_energy": "H 93%", "motion": "stretches O–H"}, {"frequency_cm-1": 3470, "symmetry": "Bu (⊥ b)", "relative_intensity": 100, "raman_active": false, "kinetic_energy": "H 95%", "motion": "stretches O–H"}, {"frequency_cm-1": 3472, "symmetry": "Bu (⊥ b)", "relative_intensity": 27, "raman_active": false, "kinetic_energy": "H 93%", "motion": "stretches O–H"}, {"frequency_cm-1": 3474, "symmetry": "Au (∥ b)", "relative_intensity": 0, "raman_active": false, "kinetic_energy": "H 93%", "motion": "stretches O–H"}, {"frequency_cm-1": 3480, "symmetry": "Au (∥ b)", "relative_intensity": 8, "raman_active": false, "kinetic_energy": "H 94%", "motion": "stretches O–H"}, {"frequency_cm-1": 3482, "symmetry": "Ag", "relative_intensity": null, "raman_active": true, "kinetic_energy": "H 95%", "motion": "stretches O–H"}, {"frequency_cm-1": 3493, "symmetry": "Bg", "relative_intensity": null, "raman_active": true, "kinetic_energy": "H 94%", "motion": "stretches O–H"}]}, "structure": {"cell": {"a": 6.211, "b": 12.309, "c": 9.095, "beta": 106.15}, "sites": [["Tl", "4e", 0.3494, 0.1497, 0.634], ["Ni", "2a", 0, 0, 0], ["H", "4e", -0.004, 0.1867, 0.8566], ["H", "4e", 0.0704, 0.5964, 0.7701], ["H", "4e", 0.0885, 0.1243, 0.2463], ["H", "4e", 0.3181, 0.0913, 0.2139], ["H", "4e", 0.3212, 0.6433, 0.5254], ["H", "4e", 0.3399, 0.5565, 0.4054], ["S", "4e", 0.2661, 0.6346, 0.0925], ["O", "4e", 0.0278, 0.1114, 0.8333], ["O", "4e", 0.0532, 0.6743, 0.1186], ["O", "4e", 0.161, 0.1109, 0.1652], ["O", "4e", 0.2198, 0.5669, 0.9531], ["O", "4e", 0.3007, 0.5654, 0.5018], ["O", "4e", 0.3903, 0.5674, 0.2253], ["O", "4e", 0.4082, 0.7287, 0.0786]], "relaxed_in": "r²SCAN+U (U = 2.4 eV on Ni)", "starting_structure": "a calculated one from the Materials Project"}, "ground_state": {"method": "r²SCAN+U", "program": "dft", "energy_above_hull_meV_per_atom": 0, "magnetic_order": "ferromagnetic", "kind_of_order_is_decided_in_this_method": false}, "notes_on_the_results": {"notes": ["The second strongest line, at 3317 cm⁻¹, is 82% as strong as the strongest, so a small error could make them change places.", "The Born charges, as means over directions and each element's atoms, are 1.68 for Tl, 2.01 for Ni, 0.63 for H, 3.50 for S and −1.43 for O. A line's dipole needn't follow from the mean Born charges, since their principal values run from 0.25 to 1.34 for H and from −2.74 to −0.86 for O.", "The remaining notes are on the crystal's structure and ground state.", "The magnetic order is undecided, since the lowest states are too close to rank with confidence.", "The gap depends on the order: in r²SCAN+U and on the same k-points, another state, with opposed spins and no net moment, has a gap that is 0.08 eV wider.", "The ground state's band edges weren't searched for again with spin–orbit coupling, so its gap with that may be too wide."]}, "run_times": {"this_property": ["r²SCAN+U finite-difference Γ-point phonons with their ground state (62 atoms, 20 k-points, spin-polarised): 85 min on 16 vCPUs (Intel Xeon).", "r²SCAN+U single point with Berry-phase polarisation, 94 runs (62 atoms, 24 k-points, spin-polarised): 43 s to 2.6 min each on 16 vCPUs, summing to 99 min.", "HSE06 single point (62 atoms, 6 k-points, spin-polarised): 1.8 min on 16 vCPUs (Intel Xeon).", "HSE06 DFPT permittivity and Born charges with their ground state (62 atoms, 6 k-points, further k-points of its own for the field's response, spin-polarised): 14 min on 32 vCPUs (Intel Xeon).", "Together these used 57 vCPU-hours."]}}